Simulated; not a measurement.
{"formula": "Ni5ZnAl6", "space_group": "Cmmm", "property": "electric field gradients and quadrupole couplings", "method": {"name": "r²SCAN", "program": "our DFT code", "known_error": "In our tests on 74 crystals, 83 quadrupole couplings of various elements lay typically 10% from the measured ones, and within 25% four times in five, though small ones can be far off."}, "notes": ["The gradients are for atoms at rest. Vzz is the tensor's principal value of largest size. A coupling is the size of eQVzz/h, for the isotope's tabulated quadrupole moment Q (Stone, IAEA, INDC(NDS)-0833, 2021). A site's number counts its element's sites in the structure's order."], "caution": "Some of these results are doubtful; see the notes after them.", "values": {"sites": {"Ni1": {"Vzz_1e21_V_per_m2": 1.53, "asymmetry": 0.0, "isotope": "61Ni", "quadrupole_coupling_size_MHz": 5.98, "highest_NQR_line_MHz": 2.99}, "Ni2": {"Vzz_1e21_V_per_m2": null}, "Ni3": {"Vzz_1e21_V_per_m2": -0.57, "asymmetry": 0.64, "isotope": "61Ni", "quadrupole_coupling_size_MHz": 2.22, "highest_NQR_line_MHz": 1.18}, "Zn": {"Vzz_1e21_V_per_m2": -0.19, "asymmetry": 0.33, "isotope": "67Zn", "quadrupole_coupling_size_MHz": 0.551, "highest_NQR_line_MHz": 0.162}, "Al1": {"Vzz_1e21_V_per_m2": -0.73, "asymmetry": 0.55, "Vzz_axis": "along b", "isotope": "27Al", "quadrupole_coupling_size_MHz": 2.59, "highest_NQR_line_MHz": 0.739}, "Al2": {"Vzz_1e21_V_per_m2": 0.72, "asymmetry": 0.06, "Vzz_axis": "along its bonds to Ni and Zn", "isotope": "27Al", "quadrupole_coupling_size_MHz": 2.54, "highest_NQR_line_MHz": 0.76}}}, "structure": {"cell": {"a": 4.08, "b": 12.26, "c": 5.822}, "sites": [["Ni", "2a", 0, 0, 0], ["Ni", "4i", 0, 0.3358, 0], ["Ni", "4j", 0, 0.3347, 0.5], ["Zn", "2d", 0, 0, 0.5], ["Al", "4l", 0, 0.5, 0.2383], ["Al", "8n", 0, 0.1716, 0.244]], "relaxed_in": "r²SCAN", "starting_structure": "a calculated one from the Alexandria database"}, "ground_state": {"method": "r²SCAN", "program": "our DFT code", "energy_above_hull_meV_per_atom": 57, "magnetic_order": "none"}, "notes_on_the_results": {"notes": ["In 10²¹ V/m², Vzz comes out as −0.1 (asymmetry 0.47) at Ni2. That isn't given as a value, since it changes much with the k-points.", "By Löwdin's projections, Al1's p orbital along the axis of Vzz holds 0.86 electrons, and the two across it 0.87 each on average; Al2's p orbital along the axis of Vzz holds 0.84 electrons, and the two across it 0.84 each on average. These counts move charge from anions to cations, so they compare only between sites with like neighbours, and to about 0.03 electron. In our tests an imbalance of under 0.2 electron followed the gradient poorly.", "The gradient at Ni1 and Ni3 is less sure than the known error says. In our repeats of gradients over 0.3 × 10²¹ V/m² that passed our other checks, our DFT code's and VASP's sizes differed by over a quarter at 17 of 48 sites of Ni and 12 of 44 of Ir, against 4% of all others.", "At Ni1, Ni3 and Zn, a coarser mesh of k-points may change the gradient by up to a quarter, or by 0.04 × 10²¹ V/m² where it is small."]}, "run_times": {"this_property": ["Our DFT code, r²SCAN single point with electric field gradients (12 atoms, 1,344 k-points): 29 s on 16 vCPUs (Intel Xeon).", "Our DFT code, r²SCAN single point with electric field gradients (12 atoms, 576 k-points): 23 s on 4 vCPUs (AMD EPYC).", "Our DFT code, r²SCAN single point (12 atoms, 576 k-points): 27 s on 4 vCPUs (AMD EPYC).", "Together these used 11 vCPU-minutes."]}}